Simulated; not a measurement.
{"formula": "C4H6FKN2O6S", "space_group": "P-1", "property": "infrared spectrum", "method": {"name": "r²SCAN+rVV10, from the harmonic vibrations at Γ and the Born charges, with the response to a field in r²SCAN", "program": "dft", "known_error": "In our tests of r²SCAN on 200 measured infrared and Raman lines of 41 crystals, half of the frequencies were within 1.6% and nine in ten within 7%, soft ones worst, but no intensity was compared with a measurement."}, "notes": ["By symmetry, the optical modes are 63Ag, seen in Raman spectra alone; and 60Au, seen in infrared spectra alone.", "Only a few kinds of bond are examined in naming a mode's motion, so it may also stretch others.", "The lines are at their harmonic, transverse frequencies. Stability away from Γ wasn't calculated. Intensities are areas, averaged over directions and for a mole of the formula as it's written. A relative one has the largest as 100, and is null where symmetry forbids the line. Only the main shares of the kinetic energy are given.", "Harmonic stretches of bonds to H lie several per cent above the real ones.", "The remaining notes are on the crystal's structure and ground state.", "The gap in r²SCAN+rVV10 is typically 20 to 30% too narrow, by our tests."], "caution": "Some of these results are doubtful; see the notes after them.", "structure": {"cell": {"a": 6.538, "b": 8.307, "c": 8.831, "alpha": 70.78, "beta": 74.01, "gamma": 71.89}, "sites": [["K", "2i", 0.1731, 0.152, 0.4166], ["C", "2i", 0.3077, 0.2964, 0.903], ["C", "2i", 0.3754, 0.7169, 0.3336], ["C", "2i", 0.4779, 0.5452, 0.7688], ["C", "2i", 0.4817, 0.8176, 0.1688], ["O", "2i", 0.0485, 0.4835, 0.1934], ["O", "2i", 0.034, 0.7963, 0.116], ["O", "2i", 0.0709, 0.9323, 0.7344], ["O", "2i", 0.1856, 0.3344, 0.6261], ["O", "2i", 0.272, 0.7861, 0.4427], ["O", "2i", 0.4846, 0.6966, 0.7514], ["N", "2i", 0.3552, 0.4552, 0.8985], ["N", "2i", 0.3968, 0.5447, 0.3469], ["H", "2i", 0.0427, 0.0096, 0.8038], ["H", "2i", 0.2082, 0.848, 0.7556], ["H", "2i", 0.2452, 0.231, 1.029], ["H", "2i", 0.2571, 0.5182, 0.9835], ["H", "2i", 0.313, 0.4743, 0.4512], ["H", "2i", 0.365, 0.8585, 0.0871], ["S", "2i", 0.0824, 0.3416, 0.7947], ["F", "2i", 0.4832, 0.0337, 0.8145]], "relaxed_in": "r²SCAN+rVV10", "starting_structure": "a measured one from the Crystallography Open Database"}, "values": {"infrared_active_lines": 60, "strongest_line_cm-1": 3253, "its_intensity_km_per_mol": 1696, "total_intensity_km_per_mol": 10995, "highest_polar_longitudinal_frequency_cm-1": 3639, "lines": [{"frequency_cm-1": 57, "symmetry": "Ag", "relative_intensity": null, "raman_active": true, "kinetic_energy": "O 32%, C 23%, F 19%", "motion": "shifts C₄H₄O₂N₂F groups"}, {"frequency_cm-1": 63, "symmetry": "Ag", "relative_intensity": null, "raman_active": true, "kinetic_energy": "O 48%"}, {"frequency_cm-1": 69, "symmetry": "Au", "relative_intensity": 0, "raman_active": false, "kinetic_energy": "O 40%, F 21%, C 16%", "motion": "turns C₄H₄O₂N₂F groups"}, {"frequency_cm-1": 76, "symmetry": "Ag", "relative_intensity": null, "raman_active": true, "kinetic_energy": "O 54%"}, {"frequency_cm-1": 82, "symmetry": "Au", "relative_intensity": 0, "raman_active": false, "kinetic_energy": "O 43%, K 26%"}, {"frequency_cm-1": 91, "symmetry": "Ag", "relative_intensity": null, "raman_active": true, "kinetic_energy": "O 36%, N 15%"}, {"frequency_cm-1": 92, "symmetry": "Ag", "relative_intensity": null, "raman_active": true, "kinetic_energy": "O 43%, K 36%"}, {"frequency_cm-1": 95, "symmetry": "Au", "relative_intensity": 1, "raman_active": false, "kinetic_energy": "K 41%, O 35%"}, {"frequency_cm-1": 101, "symmetry": "Ag", "relative_intensity": null, "raman_active": true, "kinetic_energy": "O 46%"}, {"frequency_cm-1": 103, "symmetry": "Au", "relative_intensity": 0, "raman_active": false, "kinetic_energy": "O 70%"}, {"frequency_cm-1": 114, "symmetry": "Au", "relative_intensity": 1, "raman_active": false, "kinetic_energy": "O 66%"}, {"frequency_cm-1": 115, "symmetry": "Ag", "relative_intensity": null, "raman_active": true, "kinetic_energy": "K 44%, O 34%"}, {"frequency_cm-1": 124, "symmetry": "Ag", "relative_intensity": null, "raman_active": true, "kinetic_energy": "O 38%, K 37%"}, {"frequency_cm-1": 129, "symmetry": "Au", "relative_intensity": 3, "raman_active": false, "kinetic_energy": "K 64%, O 24%"}, {"frequency_cm-1": 132, "symmetry": "Ag", "relative_intensity": null, "raman_active": true, "kinetic_energy": "O 63%"}, {"frequency_cm-1": 134, "symmetry": "Au", "relative_intensity": 0, "raman_active": false, "kinetic_energy": "O 41%, K 19%, F 16%"}, {"frequency_cm-1": 136, "symmetry": "Ag", "relative_intensity": null, "raman_active": true, "kinetic_energy": "O 59%, K 28%"}, {"frequency_cm-1": 143, "symmetry": "Au", "relative_intensity": 4, "raman_active": false, "kinetic_energy": "O 49%, K 40%"}, {"frequency_cm-1": 148, "symmetry": "Ag", "relative_intensity": null, "raman_active": true, "kinetic_energy": "O 60%"}, {"frequency_cm-1": 155, "symmetry": "Ag", "relative_intensity": null, "raman_active": true, "kinetic_energy": "O 67%, K 22%"}, {"frequency_cm-1": 165, "symmetry": "Ag", "relative_intensity": null, "raman_active": true, "kinetic_energy": "F 51%, O 32%"}, {"frequency_cm-1": 165, "symmetry": "Au", "relative_intensity": 0, "raman_active": false, "kinetic_energy": "O 61%, F 20%"}, {"frequency_cm-1": 170, "symmetry": "Au", "relative_intensity": 0, "raman_active": false, "kinetic_energy": "O 60%, F 24%"}, {"frequency_cm-1": 172, "symmetry": "Au", "relative_intensity": 0, "raman_active": false, "kinetic_energy": "O 52%, K 30%"}, {"frequency_cm-1": 175, "symmetry": "Ag", "relative_intensity": null, "raman_active": true, "kinetic_energy": "K 42%, O 38%"}, {"frequency_cm-1": 197, "symmetry": "Au", "relative_intensity": 0, "raman_active": false, "kinetic_energy": "N 43%, O 39%", "motion": "bends C₄H₄O₂N₂F groups"}, {"frequency_cm-1": 204, "symmetry": "Ag", "relative_intensity": null, "raman_active": true, "kinetic_energy": "O 43%, N 37%"}, {"frequency_cm-1": 225, "symmetry": "Au", "relative_intensity": 2, "raman_active": false, "kinetic_energy": "O 71%, N 16%"}, {"frequency_cm-1": 227, "symmetry": "Ag", "relative_intensity": null, "raman_active": true, "kinetic_energy": "O 73%", "motion": "shifts H₂O groups"}, {"frequency_cm-1": 244, "symmetry": "Ag", "relative_intensity": null, "raman_active": true, "kinetic_energy": "O 68%, N 19%"}, {"frequency_cm-1": 247, "symmetry": "Au", "relative_intensity": 0, "raman_active": false, "kinetic_energy": "O 75%", "motion": "shifts H₂O groups"}, {"frequency_cm-1": 256, "symmetry": "Ag", "relative_intensity": null, "raman_active": true, "kinetic_energy": "O 76%", "motion": "turns SO₃ groups"}, {"frequency_cm-1": 256, "symmetry": "Au", "relative_intensity": 0, "raman_active": false, "kinetic_energy": "O 72%"}, {"frequency_cm-1": 282, "symmetry": "Ag", "relative_intensity": null, "raman_active": true, "kinetic_energy": "O 61%", "motion": "turns SO₃ groups"}, {"frequency_cm-1": 284, "symmetry": "Au", "relative_intensity": 0, "raman_active": false, "kinetic_energy": "O 63%", "motion": "turns SO₃ groups"}, {"frequency_cm-1": 309, "symmetry": "Ag", "relative_intensity": null, "raman_active": true, "kinetic_energy": "O 44%, F 40%", "motion": "bends C₄H₄O₂N₂F groups"}, {"frequency_cm-1": 320, "symmetry": "Au", "relative_intensity": 0, "raman_active": false, "kinetic_energy": "O 44%, F 42%", "motion": "bends C₄H₄O₂N₂F groups"}, {"frequency_cm-1": 340, "symmetry": "Ag", "relative_intensity": null, "raman_active": true, "kinetic_energy": "N 40%, O 38%"}, {"frequency_cm-1": 342, "symmetry": "Au", "relative_intensity": 2, "raman_active": false, "kinetic_energy": "O 41%, N 37%"}, {"frequency_cm-1": 398, "symmetry": "Au", "relative_intensity": 5, "raman_active": false, "kinetic_energy": "O 53%, N 17%", "motion": "bends C₄H₄O₂N₂F groups"}, {"frequency_cm-1": 402, "symmetry": "Ag", "relative_intensity": null, "raman_active": true, "kinetic_energy": "O 54%, N 16%", "motion": "bends C₄H₄O₂N₂F groups"}, {"frequency_cm-1": 441, "symmetry": "Ag", "relative_intensity": null, "raman_active": true, "kinetic_energy": "O 28%, C 26%, F 23%", "motion": "bends C₄H₄O₂N₂F groups"}, {"frequency_cm-1": 443, "symmetry": "Au", "relative_intensity": 4, "raman_active": false, "kinetic_energy": "F 26%, O 26%, C 25%", "motion": "bends C₄H₄O₂N₂F groups"}, {"frequency_cm-1": 466, "symmetry": "Ag", "relative_intensity": null, "raman_active": true, "kinetic_energy": "C 44%, O 32%", "motion": "bends C₄H₄O₂N₂F groups"}, {"frequency_cm-1": 466, "symmetry": "Au", "relative_intensity": 11, "raman_active": false, "kinetic_energy": "C 42%, O 36%", "motion": "bends C₄H₄O₂N₂F groups"}, {"frequency_cm-1": 492, "symmetry": "Au", "relative_intensity": 15, "raman_active": false, "kinetic_energy": "H 49%, O 25%, C 16%"}, {"frequency_cm-1": 501, "symmetry": "Ag", "relative_intensity": null, "raman_active": true, "kinetic_energy": "H 71%, O 16%", "motion": "turns H₂O groups"}, {"frequency_cm-1": 511, "symmetry": "Au", "relative_intensity": 4, "raman_active": false, "kinetic_energy": "O 59%, H 20%", "motion": "bends SO₃ groups"}, {"frequency_cm-1": 512, "symmetry": "Ag", "relative_intensity": null, "raman_active": true, "kinetic_energy": "O 61%", "motion": "bends SO₃ groups"}, {"frequency_cm-1": 520, "symmetry": "Au", "relative_intensity": 2, "raman_active": false, "kinetic_energy": "O 42%, H 23%, C 21%"}, {"frequency_cm-1": 522, "symmetry": "Ag", "relative_intensity": null, "raman_active": true, "kinetic_energy": "O 40%, C 32%", "motion": "bends C₄H₄O₂N₂F groups"}, {"frequency_cm-1": 532, "symmetry": "Ag", "relative_intensity": null, "raman_active": true, "kinetic_energy": "O 60%", "motion": "bends SO₃ groups"}, {"frequency_cm-1": 540, "symmetry": "Au", "relative_intensity": 3, "raman_active": false, "kinetic_energy": "O 50%, C 17%"}, {"frequency_cm-1": 599, "symmetry": "Ag", "relative_intensity": null, "raman_active": true, "kinetic_energy": "O 37%, C 28%, S 20%"}, {"frequency_cm-1": 599, "symmetry": "Au", "relative_intensity": 11, "raman_active": false, "kinetic_energy": "O 35%, C 29%, S 19%"}, {"frequency_cm-1": 633, "symmetry": "Ag", "relative_intensity": null, "raman_active": true, "kinetic_energy": "C 36%, O 23%, H 22%", "motion": "bends C₄H₄O₂N₂F groups"}, {"frequency_cm-1": 634, "symmetry": "Au", "relative_intensity": 2, "raman_active": false, "kinetic_energy": "C 31%, H 28%, O 21%", "motion": "bends C₄H₄O₂N₂F groups"}, {"frequency_cm-1": 637, "symmetry": "Au", "relative_intensity": 6, "raman_active": false, "kinetic_energy": "H 85%", "motion": "turns H₂O groups"}, {"frequency_cm-1": 646, "symmetry": "Ag", "relative_intensity": null, "raman_active": true, "kinetic_energy": "H 92%", "motion": "turns H₂O groups"}, {"frequency_cm-1": 660, "symmetry": "Ag", "relative_intensity": null, "raman_active": true, "kinetic_energy": "H 78%", "motion": "turns H₂O groups"}, {"frequency_cm-1": 664, "symmetry": "Au", "relative_intensity": 16, "raman_active": false, "kinetic_energy": "H 73%, O 16%", "motion": "turns H₂O groups"}, {"frequency_cm-1": 693, "symmetry": "Ag", "relative_intensity": null, "raman_active": true, "kinetic_energy": "C 33%, S 28%, O 20%"}, {"frequency_cm-1": 697, "symmetry": "Au", "relative_intensity": 11, "raman_active": false, "kinetic_energy": "H 31%, S 25%, C 23%"}, {"frequency_cm-1": 701, "symmetry": "Au", "relative_intensity": 3, "raman_active": false, "kinetic_energy": "H 62%, C 18%", "motion": "bends C₄H₄O₂N₂F groups"}, {"frequency_cm-1": 721, "symmetry": "Ag", "relative_intensity": null, "raman_active": true, "kinetic_energy": "H 70%, C 17%", "motion": "bends C₄H₄O₂N₂F groups"}, {"frequency_cm-1": 727, "symmetry": "Au", "relative_intensity": 2, "raman_active": false, "kinetic_energy": "C 40%, N 31%", "motion": "bends C₄H₄O₂N₂F groups"}, {"frequency_cm-1": 729, "symmetry": "Ag", "relative_intensity": null, "raman_active": true, "kinetic_energy": "C 38%, N 29%"}, {"frequency_cm-1": 759, "symmetry": "Au", "relative_intensity": 1, "raman_active": false, "kinetic_energy": "C 74%", "motion": "bends C₄H₄O₂N₂F groups"}, {"frequency_cm-1": 761, "symmetry": "Ag", "relative_intensity": null, "raman_active": true, "kinetic_energy": "C 66%", "motion": "bends C₄H₄O₂N₂F groups"}, {"frequency_cm-1": 803, "symmetry": "Ag", "relative_intensity": null, "raman_active": true, "kinetic_energy": "C 48%, O 31%", "motion": "bends C₄H₄O₂N₂F groups"}, {"frequency_cm-1": 803, "symmetry": "Au", "relative_intensity": 3, "raman_active": false, "kinetic_energy": "C 49%, O 31%", "motion": "bends C₄H₄O₂N₂F groups"}, {"frequency_cm-1": 840, "symmetry": "Au", "relative_intensity": 12, "raman_active": false, "kinetic_energy": "H 90%", "motion": "bends C₄H₄O₂N₂F groups"}, {"frequency_cm-1": 877, "symmetry": "Ag", "relative_intensity": null, "raman_active": true, "kinetic_energy": "H 90%", "motion": "bends C₄H₄O₂N₂F groups"}, {"frequency_cm-1": 898, "symmetry": "Ag", "relative_intensity": null, "raman_active": true, "kinetic_energy": "C 73%", "motion": "bends C₄H₄O₂N₂F groups"}, {"frequency_cm-1": 901, "symmetry": "Au", "relative_intensity": 0, "raman_active": false, "kinetic_energy": "C 71%, H 16%", "motion": "bends C₄H₄O₂N₂F groups"}, {"frequency_cm-1": 992, "symmetry": "Au", "relative_intensity": 0, "raman_active": false, "kinetic_energy": "N 53%, H 27%"}, {"frequency_cm-1": 992, "symmetry": "Ag", "relative_intensity": null, "raman_active": true, "kinetic_energy": "N 53%, H 27%"}, {"frequency_cm-1": 1030, "symmetry": "Ag", "relative_intensity": null, "raman_active": true, "kinetic_energy": "O 71%", "motion": "stretches S–O symmetrically"}, {"frequency_cm-1": 1031, "symmetry": "Au", "relative_intensity": 11, "raman_active": false, "kinetic_energy": "O 69%", "motion": "stretches S–O symmetrically"}, {"frequency_cm-1": 1080, "symmetry": "Ag", "relative_intensity": null, "raman_active": true, "kinetic_energy": "C 47%, H 38%"}, {"frequency_cm-1": 1085, "symmetry": "Au", "relative_intensity": 8, "raman_active": false, "kinetic_energy": "C 47%, H 33%"}, {"frequency_cm-1": 1098, "symmetry": "Ag", "relative_intensity": null, "raman_active": true, "kinetic_energy": "C 54%, F 19%", "motion": "stretches C–F"}, {"frequency_cm-1": 1108, "symmetry": "Au", "relative_intensity": 16, "raman_active": false, "kinetic_energy": "C 55%, F 24%", "motion": "stretches C–F"}, {"frequency_cm-1": 1140, "symmetry": "Au", "relative_intensity": 13, "raman_active": false, "kinetic_energy": "H 56%, N 19%, C 15%", "motion": "bends C₄H₄O₂N₂F groups"}, {"frequency_cm-1": 1143, "symmetry": "Ag", "relative_intensity": null, "raman_active": true, "kinetic_energy": "H 46%, C 18%, N 18%"}, {"frequency_cm-1": 1185, "symmetry": "Au", "relative_intensity": 39, "raman_active": false, "kinetic_energy": "O 47%, S 34%", "motion": "stretches S–O antisymmetrically"}, {"frequency_cm-1": 1195, "symmetry": "Ag", "relative_intensity": null, "raman_active": true, "kinetic_energy": "O 41%, S 28%", "motion": "stretches S–O antisymmetrically"}, {"frequency_cm-1": 1217, "symmetry": "Au", "relative_intensity": 14, "raman_active": false, "kinetic_energy": "O 47%, S 38%", "motion": "stretches S–O antisymmetrically"}, {"frequency_cm-1": 1223, "symmetry": "Ag", "relative_intensity": null, "raman_active": true, "kinetic_energy": "O 43%, S 33%", "motion": "stretches S–O antisymmetrically"}, {"frequency_cm-1": 1253, "symmetry": "Au", "relative_intensity": 7, "raman_active": false, "kinetic_energy": "H 44%, C 32%"}, {"frequency_cm-1": 1262, "symmetry": "Ag", "relative_intensity": null, "raman_active": true, "kinetic_energy": "H 40%, C 27%"}, {"frequency_cm-1": 1267, "symmetry": "Au", "relative_intensity": 16, "raman_active": false, "kinetic_energy": "C 42%, H 32%, N 23%", "motion": "stretches C–N antisymmetrically"}, {"frequency_cm-1": 1276, "symmetry": "Ag", "relative_intensity": null, "raman_active": true, "kinetic_energy": "C 38%, H 31%, N 19%"}, {"frequency_cm-1": 1296, "symmetry": "Ag", "relative_intensity": null, "raman_active": true, "kinetic_energy": "H 65%, C 25%", "motion": "bends C₄H₄O₂N₂F groups"}, {"frequency_cm-1": 1297, "symmetry": "Au", "relative_intensity": 3, "raman_active": false, "kinetic_energy": "H 62%, C 27%", "motion": "bends C₄H₄O₂N₂F groups"}, {"frequency_cm-1": 1337, "symmetry": "Au", "relative_intensity": 3, "raman_active": false, "kinetic_energy": "H 74%, C 21%", "motion": "bends C₄H₄O₂N₂F groups"}, {"frequency_cm-1": 1338, "symmetry": "Ag", "relative_intensity": null, "raman_active": true, "kinetic_energy": "H 73%, C 23%", "motion": "bends C₄H₄O₂N₂F groups"}, {"frequency_cm-1": 1399, "symmetry": "Au", "relative_intensity": 5, "raman_active": false, "kinetic_energy": "H 51%, C 42%"}, {"frequency_cm-1": 1399, "symmetry": "Ag", "relative_intensity": null, "raman_active": true, "kinetic_energy": "C 48%, H 44%"}, {"frequency_cm-1": 1425, "symmetry": "Au", "relative_intensity": 3, "raman_active": false, "kinetic_energy": "C 46%, H 43%"}, {"frequency_cm-1": 1434, "symmetry": "Ag", "relative_intensity": null, "raman_active": true, "kinetic_energy": "H 55%, C 31%", "motion": "bends C₄H₄O₂N₂F groups"}, {"frequency_cm-1": 1468, "symmetry": "Ag", "relative_intensity": null, "raman_active": true, "kinetic_energy": "H 46%, N 23%, O 19%"}, {"frequency_cm-1": 1468, "symmetry": "Au", "relative_intensity": 6, "raman_active": false, "kinetic_energy": "H 39%, N 24%, O 19%"}, {"frequency_cm-1": 1479, "symmetry": "Au", "relative_intensity": 18, "raman_active": false, "kinetic_energy": "H 41%, N 34%, C 23%"}, {"frequency_cm-1": 1489, "symmetry": "Ag", "relative_intensity": null, "raman_active": true, "kinetic_energy": "C 37%, N 34%, H 26%", "motion": "stretches C–N"}, {"frequency_cm-1": 1656, "symmetry": "Ag", "relative_intensity": null, "raman_active": true, "kinetic_energy": "H 93%", "motion": "bends H₂O groups"}, {"frequency_cm-1": 1659, "symmetry": "Au", "relative_intensity": 6, "raman_active": false, "kinetic_energy": "H 93%", "motion": "bends H₂O groups"}, {"frequency_cm-1": 1709, "symmetry": "Ag", "relative_intensity": null, "raman_active": true, "kinetic_energy": "C 59%, O 19%", "motion": "stretches C–O"}, {"frequency_cm-1": 1731, "symmetry": "Au", "relative_intensity": 48, "raman_active": false, "kinetic_energy": "C 63%, O 23%", "motion": "stretches C–O"}, {"frequency_cm-1": 1753, "symmetry": "Ag", "relative_intensity": null, "raman_active": true, "kinetic_energy": "C 66%, O 32%", "motion": "stretches C–O"}, {"frequency_cm-1": 1757, "symmetry": "Au", "relative_intensity": 43, "raman_active": false, "kinetic_energy": "C 62%, O 28%", "motion": "stretches C–O"}, {"frequency_cm-1": 3046, "symmetry": "Au", "relative_intensity": 1, "raman_active": false, "kinetic_energy": "H 93%", "motion": "stretches C–H"}, {"frequency_cm-1": 3046, "symmetry": "Ag", "relative_intensity": null, "raman_active": true, "kinetic_energy": "H 93%", "motion": "stretches C–H"}, {"frequency_cm-1": 3088, "symmetry": "Ag", "relative_intensity": null, "raman_active": true, "kinetic_energy": "H 92%", "motion": "stretches C–H"}, {"frequency_cm-1": 3088, "symmetry": "Au", "relative_intensity": 0, "raman_active": false, "kinetic_energy": "H 92%", "motion": "stretches C–H"}, {"frequency_cm-1": 3244, "symmetry": "Ag", "relative_intensity": null, "raman_active": true, "kinetic_energy": "H 92%", "motion": "stretches N–H"}, {"frequency_cm-1": 3253, "symmetry": "Au", "relative_intensity": 100, "raman_active": false, "kinetic_energy": "H 92%", "motion": "stretches N–H"}, {"frequency_cm-1": 3462, "symmetry": "Ag", "relative_intensity": null, "raman_active": true, "kinetic_energy": "H 93%", "motion": "stretches N–H"}, {"frequency_cm-1": 3469, "symmetry": "Au", "relative_intensity": 46, "raman_active": false, "kinetic_energy": "H 93%", "motion": "stretches N–H"}, {"frequency_cm-1": 3574, "symmetry": "Ag", "relative_intensity": null, "raman_active": true, "kinetic_energy": "H 96%", "motion": "stretches O–H symmetrically"}, {"frequency_cm-1": 3575, "symmetry": "Au", "relative_intensity": 21, "raman_active": false, "kinetic_energy": "H 96%", "motion": "stretches O–H symmetrically"}, {"frequency_cm-1": 3618, "symmetry": "Au", "relative_intensity": 89, "raman_active": false, "kinetic_energy": "H 93%", "motion": "stretches O–H antisymmetrically"}, {"frequency_cm-1": 3621, "symmetry": "Ag", "relative_intensity": null, "raman_active": true, "kinetic_energy": "H 93%", "motion": "stretches O–H antisymmetrically"}]}, "ground_state": {"method": "r²SCAN+rVV10", "program": "dft", "energy_above_hull_meV_per_atom": 135, "magnetic_order": "none"}, "notes_on_the_results": {"notes": ["The second strongest line, at 3618 cm⁻¹, is 89% as strong as the strongest, so a small error could make them change places.", "The Born charges, as means over directions and each element's atoms, are 1.29 for K, 1.01 for C, −1.26 for O, −1.11 for N, 0.39 for H, 2.73 for S and −0.67 for F. A line's dipole needn't follow from the mean Born charges, since their principal values run from −0.08 to 2.65 for C, from −2.29 to −0.55 for O, from −2.06 to −0.42 for N, from 0.01 to 1.26 for H and from −1.31 to −0.34 for F.", "The remaining notes are on the crystal's structure and ground state.", "Its volume ends 5% smaller than in the measured structure from which it began. The calculation leaves out thermal and zero-point expansion."]}, "run_times": {"this_property": ["r²SCAN+rVV10 finite-difference Γ-point phonons with their ground state (42 atoms, 24 k-points): 14 min on 16 vCPUs (Intel Xeon).", "r²SCAN DFPT permittivity and Born charges with their ground state (42 atoms, 24 k-points, further k-points of its own for the field's response): 20 s on 16 vCPUs (Intel Xeon).", "Together these used 3.8 vCPU-hours."]}}